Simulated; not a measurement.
{"material": "Ba₀.₅Ca₀.₅HfO₃/BiScO₃ on LaInO₃(001)", "family": "junctions of perovskite oxides", "design": {"substrate": "LaInO3", "face": "001", "first": "Ba0.5Ca0.5HfO3", "second": "BiScO3"}, "junction": "Ba₀.₅Ca₀.₅HfO₃/BiScO₃ on LaInO₃(001)", "structure": "perovskite", "substrate": "LaInO₃", "face": "(001)", "method": {"program": "dft", "version": "0.2.0 for most permittivities and relaxations of superlattices", "settings": "PAW at 520 eV. Each layer is relaxed in r²SCAN as a strained bulk crystal. Its band edges are those of a dielectric-dependent hybrid, which is PBE0 with its share of exact exchange set once to the inverse of the layer's electronic permittivity in r²SCAN. r²SCAN adds the shifts from a finer k-mesh and from spin–orbit coupling. The potentials at the atoms of an r²SCAN superlattice line up the two layers, whose middles are held while the interfaces relax, and the barriers are the mean of its two interfaces'."}, "check_against_measurements": {"summary": "The barrier for holes was compared with five measured junctions (Schafranek et al., 2011; Treske et al., 2015; Baniecki et al., 2017; Kim et al., 2019; Hoffmann et al., 2026), which are too few for a verdict. Two of the five are photoemission values that their authors think 0.3 and 0.4 eV too small, and two more junctions were left out since laboratories disagree. Its mean error was 0.58 eV in a value, more than the measured values' mean size of 0.34 eV, and 0.43 eV in a change between two junctions, which beats predicting no change (0.73 eV) only through one of the five. Two barriers calculated as 1.1 eV were measured as 0.16 and 0.30 eV, and one calculated as −0.54 eV as 0.15 eV. HSE06, which hadn't been chosen beforehand, did better on the same five, with 0.37 eV in a value and 0.16 eV in a change. The barrier for electrons did worse than predicting no change, with a mean error of 1.2 eV on six junctions, whose values were derived from valence offsets and gaps, or from tunnelling fits that their authors call underestimates (Kim et al., 2017 and 2019; Cho et al., 2021). Alloys and the gaps are unchecked.", "properties": {"barrier for holes": {"bar": "missed, with too few cases, an error in a change of 0.43 eV, against a bar of 0.35 and 0.73 for predicting no change, and an error in a value of 0.58 eV, against a bar of 0.17", "least_change_taken_as_resolved": "0.75 eV"}}, "failed": {"barrier for electrons": "an error in a change of 0.83 eV, against a bar of 0.13 and 0.27 for predicting no change"}}, "warnings": "An alloy is one small ordered cell, the interfaces are undoped, and the atoms don't vibrate. Whether a layer could be grown, or would relax its strain, separate or take another structure, is untested. Each bulk layer keeps a centre of inversion, so a ferroelectric is calculated unpolarised. The superlattice's free planes can polarise. In five junctions with a titanate, barring their moves in the plane changed the r²SCAN line-up by up to 0.05 eV. Relaxed in the DFT code's r²SCAN, eleven alloys' lattice constants lay from 0.1% below to 0.8% above the interpolated ones, so an alloy's strains can be out by that much. Two B cations in equal amounts are in rock-salt order, whose gap may be far from a random alloy's. The layers share an AO plane at one interface and a BO₂ plane at the other, and the barriers are the mean of the two. Those planes leave no charge even where the cations' valences differ, so any electron gas is left out.", "definitions": "The barrier for electrons is the second layer's conduction edge less the first's, and that for holes is the first's valence edge less the second's. Of the four methods, the last is the result, and the only one that the check against measurements speaks of. The substrate only sets the lattice in the plane. Strain is positive under tension, against a lattice that in an alloy is interpolated linearly between calculated ones.", "barriers_from_the_first_layer_into_the_second_eV": {"r²SCAN": {"electrons": -0.681, "holes": -0.605}, "HSE06": {"electrons": -0.812, "holes": -0.872}, "dielectric-dependent hybrid": {"electrons": -1.028, "holes": -1.188}, "that hybrid with spin–orbit coupling": {"electrons": -1.516, "holes": -1.139}}, "calculated_alignment": "straddling (type I)", "layers": [{"material": "Ba₀.₅Ca₀.₅HfO₃", "is_an_ordered_model_of_an_alloy": true, "strains_along_the_cell_vectors_in_the_plane_percent": [1.13, 1.13], "principal_strains_in_the_plane_percent": [1.13, 1.13], "strain_along_the_growth_percent": 0.04, "mean_bonds_A": {"Hf–O": 2.096}, "mean_B_O_B_angles_degrees": {"in the plane": 160.0, "across the plane": 156.1}, "electronic_permittivity_r2scan": 4.22, "share_of_exact_exchange": 0.237, "orbitals_of_the_edges_r2scan": {"valence": {"O 2p": 0.991}, "conduction": {"O 2p": 0.028, "Hf 5d": 0.971}}, "gap_eV": {"r²SCAN": 4.476, "HSE06": 5.499, "dielectric-dependent hybrid": 6.134, "that hybrid with spin–orbit coupling": 6.078}, "structure_before_relaxing_A": {"symbols": ["O", "O", "O", "O", "O", "O", "O", "O", "O", "O", "O", "O", "Hf", "Hf", "Hf", "Hf", "Ba", "Ca", "Ba", "Ca"], "cell": [[5.839, 0.0, 0.0], [0.0, 5.839, 0.0], [0.0, 0.0, 8.111335]], "positions": [[1.313775, 1.605725, -0.202775], [4.233275, 1.313775, 0.202775], [1.605725, 4.525225, -0.202775], [4.525225, 4.233275, 0.202775], [0.291962, 0.0, 2.027834], [2.627538, 2.9195, 2.027834], [1.313775, 1.605725, 4.258443], [4.233275, 1.313775, 3.852893], [1.605725, 4.525225, 4.258443], [4.525225, 4.233275, 3.852893], [-0.291962, 0.0, 6.083502], [3.211462, 2.9195, 6.083502], [0.0, 0.0, 0.0], [2.9195, 2.9195, 0.0], [0.0, 0.0, 4.055668], [2.9195, 2.9195, 4.055668], [2.9195, 0.0, 2.027834], [0.0, 2.9195, 2.027834], [2.9195, 0.0, 6.083502], [0.0, 2.9195, 6.083502]]}, "structure_after_relaxing_A": {"symbols": ["O", "O", "O", "O", "O", "O", "O", "O", "O", "O", "O", "O", "Hf", "Hf", "Hf", "Hf", "Ba", "Ca", "Ba", "Ca"], "cell": [[5.839, 0.0, 0.0], [0.0, 5.839, 0.0], [0.0, 0.0, 8.168939]], "positions": [[1.241347, 1.678169, 7.78184], [4.211494, 1.291994, 0.002614], [1.627506, 4.547006, 8.166325], [4.597653, 4.160831, 0.387099], [0.199959, 0.382539, 2.042235], [2.534174, 2.722984, 2.042235], [1.241347, 1.678169, 4.471569], [4.211494, 1.291994, 4.081856], [1.627506, 4.547006, 4.087084], [4.597653, 4.160831, 3.697371], [5.639041, -0.382539, 6.126704], [3.304826, 3.116016, 6.126704], [-0.0, -0.0, -0.0], [2.9195, 2.9195, -0.0], [-0.0, -0.0, 4.08447], [2.9195, 2.9195, 4.08447], [2.969123, -0.050767, 2.042235], [0.086768, 2.830116, 2.042235], [2.869877, 0.050767, 6.126704], [-0.086768, 3.008884, 6.126704]]}}, {"material": "BiScO₃", "is_an_ordered_model_of_an_alloy": false, "strains_along_the_cell_vectors_in_the_plane_percent": [2.49, 2.49], "principal_strains_in_the_plane_percent": [2.49, 2.49], "strain_along_the_growth_percent": -2.17, "mean_bonds_A": {"Sc–O": 2.146}, "mean_B_O_B_angles_degrees": {"in the plane": 144.0, "across the plane": 139.9}, "electronic_permittivity_r2scan": 6.05, "share_of_exact_exchange": 0.165, "orbitals_of_the_edges_r2scan": {"valence": {"O 2p": 0.749, "Sc 3d": 0.029, "Bi 6s": 0.181, "Bi 6p": 0.033}, "conduction": {"O 2s": 0.136, "O 2p": 0.133, "Sc 3s": 0.005, "Sc 4s": 0.019, "Sc 3d": 0.177, "Bi 6p": 0.529}}, "gap_eV": {"r²SCAN": 3.19, "HSE06": 3.815, "dielectric-dependent hybrid": 3.919, "that hybrid with spin–orbit coupling": 3.423}, "structure_before_relaxing_A": {"symbols": ["O", "O", "O", "O", "O", "O", "O", "O", "O", "O", "O", "O", "Sc", "Sc", "Sc", "Sc", "Bi", "Bi", "Bi", "Bi"], "cell": [[5.839, 0.0, 0.0], [0.0, 5.839, 0.0], [0.0, 0.0, 7.938858]], "positions": [[1.313775, 1.605725, -0.198466], [4.233275, 1.313775, 0.198466], [1.605725, 4.525225, -0.198466], [4.525225, 4.233275, 0.198466], [0.291958, 0.0, 1.984714], [2.627542, 2.9195, 1.984714], [1.313775, 1.605725, 4.167895], [4.233275, 1.313775, 3.770963], [1.605725, 4.525225, 4.167895], [4.525225, 4.233275, 3.770963], [-0.291958, 0.0, 5.954143], [3.211458, 2.9195, 5.954143], [0.0, 0.0, 0.0], [2.9195, 2.9195, 0.0], [0.0, 0.0, 3.969429], [2.9195, 2.9195, 3.969429], [2.9195, 0.0, 1.984714], [0.0, 2.9195, 1.984714], [2.9195, 0.0, 5.954143], [0.0, 2.9195, 5.954143]]}, "structure_after_relaxing_A": {"symbols": ["O", "O", "O", "O", "O", "O", "O", "O", "O", "O", "O", "O", "Sc", "Sc", "Sc", "Sc", "Bi", "Bi", "Bi", "Bi"], "cell": [[5.839, 0.0, 0.0], [0.0, 5.839, 0.0], [0.0, 0.0, 7.882431]], "positions": [[1.083986, 1.80364, 7.444541], [4.003486, 1.11586, 0.437889], [1.835514, 4.72314, 7.444541], [4.755014, 4.03536, 0.437889], [0.69258, 0.191685, 1.970608], [2.22692, 3.111185, 1.970608], [1.083986, 1.80364, 4.379105], [4.003486, 1.11586, 3.503326], [1.835514, 4.72314, 4.379105], [4.755014, 4.03536, 3.503326], [5.14642, -0.191685, 5.911823], [3.61208, 2.727815, 5.911823], [0.0, 0.0, -0.0], [2.9195, 2.9195, -0.0], [0.0, 0.0, 3.941215], [2.9195, 2.9195, 3.941215], [2.948356, -0.191899, 1.970608], [-0.028856, 2.727601, 1.970608], [2.890644, 0.191899, 5.911823], [0.028856, 3.111399, 5.911823]]}}], "superlattice": {"thicknesses_A": {"Ba₀.₅Ca₀.₅HfO₃": 22.5, "BiScO₃": 25.6}, "atoms_held": [1, 3, 6, 8, 11, 14, 17, 20, 23, 26, 29, 31, 34, 36, 39, 42, 45, 48, 51, 53, 56, 59, 63, 66, 70, 73, 76, 79, 82, 85, 89, 92, 95, 98, 102, 105, 108, 111, 115, 118], "structure_before_relaxing_A": {"symbols": ["O", "O", "O", "O", "O", "O", "O", "O", "O", "O", "O", "O", "O", "O", "O", "O", "O", "O", "O", "O", "O", "O", "O", "O", "O", "O", "O", "O", "O", "O", "O", "O", "O", "Hf", "Hf", "Hf", "Hf", "Hf", "Hf", "Hf", "Hf", "Hf", "Hf", "Hf", "Ba", "Ba", "Ba", "Ca", "Ca", "Ca", "Ba", "Ba", "Ca", "Ca", "Ca", "O", "O", "O", "O", "O", "O", "O", "O", "O", "O", "O", "O", "O", "O", "O", "O", "O", "O", "O", "O", "O", "O", "O", "O", "O", "O", "O", "O", "O", "O", "O", "O", "O", "O", "O", "O", "O", "O", "O", "Sc", "Sc", "Sc", "Sc", "Sc", "Sc", "Sc", "Sc", "Sc", "Sc", "Sc", "Sc", "Sc", "Bi", "Bi", "Bi", "Bi", "Bi", "Bi", "Bi", "Bi", "Bi", "Bi", "Bi", "Bi", "Bi"], "cell": [[5.839, 0.0, 0.0], [0.0, 5.839, 0.0], [0.0, 0.0, 48.082483]], "positions": [[1.241347, 1.678169, 47.695384], [1.241347, 1.678169, 7.78184], [1.241347, 1.678169, 15.950779], [4.211494, 1.291994, 8.171553], [4.211494, 1.291994, 16.340492], [1.627506, 4.547006, 48.079869], [1.627506, 4.547006, 8.166325], [1.627506, 4.547006, 16.335264], [4.597653, 4.160831, 8.556038], [4.597653, 4.160831, 16.724977], [0.199959, 0.382539, 2.042235], [0.199959, 0.382539, 10.211174], [0.199959, 0.382539, 18.380113], [2.534174, 2.722984, 2.042235], [2.534174, 2.722984, 10.211174], [2.534174, 2.722984, 18.380113], [1.241347, 1.678169, 4.471569], [1.241347, 1.678169, 12.640508], [1.241347, 1.678169, 20.809447], [4.211494, 1.291994, 4.081856], [4.211494, 1.291994, 12.250795], [4.211494, 1.291994, 20.419734], [1.627506, 4.547006, 4.087084], [1.627506, 4.547006, 12.256023], [1.627506, 4.547006, 20.424962], [4.597653, 4.160831, 3.697371], [4.597653, 4.160831, 11.86631], [4.597653, 4.160831, 20.035249], [5.639041, 5.456461, 6.126704], [5.639041, 5.456461, 14.295643], [3.304826, 3.116016, 6.126704], [3.304826, 3.116016, 14.295643], [3.304826, 3.116016, 22.464582], [0.0, 0.0, -0.0], [0.0, 0.0, 8.168939], [0.0, 0.0, 16.337878], [2.9195, 2.9195, 8.168939], [2.9195, 2.9195, 16.337878], [0.0, 0.0, 4.08447], [0.0, 0.0, 12.253409], [0.0, 0.0, 20.422348], [2.9195, 2.9195, 4.08447], [2.9195, 2.9195, 12.253409], [2.9195, 2.9195, 20.422348], [2.969123, 5.788233, 2.042235], [2.969123, 5.788233, 10.211174], [2.969123, 5.788233, 18.380113], [0.086768, 2.830116, 2.042235], [0.086768, 2.830116, 10.211174], [0.086768, 2.830116, 18.380113], [2.869877, 0.050767, 6.126704], [2.869877, 0.050767, 14.295643], [5.752232, 3.008884, 6.126704], [5.752232, 3.008884, 14.295643], [5.752232, 3.008884, 22.464582], [1.083986, 1.80364, 23.9973], [1.083986, 1.80364, 31.879731], [1.083986, 1.80364, 39.762162], [4.003486, 1.11586, 24.873079], [4.003486, 1.11586, 32.75551], [4.003486, 1.11586, 40.637941], [4.003486, 1.11586, 0.437889], [1.835514, 4.72314, 23.9973], [1.835514, 4.72314, 31.879731], [1.835514, 4.72314, 39.762162], [4.755014, 4.03536, 24.873079], [4.755014, 4.03536, 32.75551], [4.755014, 4.03536, 40.637941], [4.755014, 4.03536, 0.437889], [0.69258, 0.191685, 26.405798], [0.69258, 0.191685, 34.288229], [0.69258, 0.191685, 42.17066], [2.22692, 3.111185, 26.405798], [2.22692, 3.111185, 34.288229], [2.22692, 3.111185, 42.17066], [1.083986, 1.80364, 28.814295], [1.083986, 1.80364, 36.696726], [1.083986, 1.80364, 44.579157], [4.003486, 1.11586, 27.938516], [4.003486, 1.11586, 35.820947], [4.003486, 1.11586, 43.703378], [1.835514, 4.72314, 28.814295], [1.835514, 4.72314, 36.696726], [1.835514, 4.72314, 44.579157], [4.755014, 4.03536, 27.938516], [4.755014, 4.03536, 35.820947], [4.755014, 4.03536, 43.703378], [5.14642, 5.647315, 22.464582], [5.14642, 5.647315, 30.347013], [5.14642, 5.647315, 38.229444], [5.14642, 5.647315, 46.111875], [3.61208, 2.727815, 30.347013], [3.61208, 2.727815, 38.229444], [3.61208, 2.727815, 46.111875], [0.0, 0.0, 24.43519], [0.0, 0.0, 32.317621], [0.0, 0.0, 40.200052], [2.9195, 2.9195, 24.43519], [2.9195, 2.9195, 32.317621], [2.9195, 2.9195, 40.200052], [2.9195, 2.9195, 0.0], [0.0, 0.0, 28.376405], [0.0, 0.0, 36.258836], [0.0, 0.0, 44.141267], [2.9195, 2.9195, 28.376405], [2.9195, 2.9195, 36.258836], [2.9195, 2.9195, 44.141267], [2.948356, 5.647101, 26.405798], [2.948356, 5.647101, 34.288229], [2.948356, 5.647101, 42.17066], [5.810144, 2.727601, 26.405798], [5.810144, 2.727601, 34.288229], [5.810144, 2.727601, 42.17066], [2.890644, 0.191899, 22.464582], [2.890644, 0.191899, 30.347013], [2.890644, 0.191899, 38.229444], [2.890644, 0.191899, 46.111875], [0.028856, 3.111399, 30.347013], [0.028856, 3.111399, 38.229444], [0.028856, 3.111399, 46.111875]]}, "structure_after_relaxing_A": {"symbols": ["O", "O", "O", "O", "O", "O", "O", "O", "O", "O", "O", "O", "O", "O", "O", "O", "O", "O", "O", "O", "O", "O", "O", "O", "O", "O", "O", "O", "O", "O", "O", "O", "O", "Hf", "Hf", "Hf", "Hf", "Hf", "Hf", "Hf", "Hf", "Hf", "Hf", "Hf", "Ba", "Ba", "Ba", "Ca", "Ca", "Ca", "Ba", "Ba", "Ca", "Ca", "Ca", "O", "O", "O", "O", "O", "O", "O", "O", "O", "O", "O", "O", "O", "O", "O", "O", "O", "O", "O", "O", "O", "O", "O", "O", "O", "O", "O", "O", "O", "O", "O", "O", "O", "O", "O", "O", "O", "O", "O", "Sc", "Sc", "Sc", "Sc", "Sc", "Sc", "Sc", "Sc", "Sc", "Sc", "Sc", "Sc", "Sc", "Bi", "Bi", "Bi", "Bi", "Bi", "Bi", "Bi", "Bi", "Bi", "Bi", "Bi", "Bi", "Bi"], "cell": [[5.839, 0.0, 0.0], [0.0, 5.839, 0.0], [0.0, 0.0, 48.082483]], "positions": [[1.263408, 1.616953, 47.639847], [1.241347, 1.678169, 7.78184], [1.231084, 1.674579, 15.955643], [4.211494, 1.291994, 8.171553], [4.227645, 1.305055, 16.436534], [1.655674, 4.548561, 47.805264], [1.627506, 4.547006, 8.166325], [1.640898, 4.552138, 16.269079], [4.597653, 4.160831, 8.556038], [4.586322, 4.151198, 16.717263], [0.22442, 0.377847, 2.043417], [0.199959, 0.382539, 10.211174], [0.309665, 0.268488, 18.373978], [2.482659, 2.785567, 2.067048], [2.534174, 2.722984, 10.211174], [2.453166, 2.798607, 18.392828], [1.21245, 1.686985, 4.473103], [1.241347, 1.678169, 12.640508], [1.3888, 1.558678, 20.84662], [4.198351, 1.298668, 4.043106], [4.211494, 1.291994, 12.250795], [4.362792, 1.38342, 20.155609], [1.588101, 4.537153, 4.127971], [1.627506, 4.547006, 12.256023], [1.614445, 4.470803, 20.698846], [4.570339, 4.178548, 3.739127], [4.597653, 4.160831, 11.86631], [4.621252, 4.161608, 19.99459], [5.619357, 5.474085, 6.133937], [5.639041, 5.456461, 14.295643], [3.304455, 3.105723, 6.132996], [3.304826, 3.116016, 14.295643], [3.522153, 2.7631, 22.420437], [-0.005762, -0.051863, 0.02673], [0.0, 0.0, 8.168939], [-0.000917, -0.037489, 16.350548], [2.9195, 2.9195, 8.168939], [2.88709, 2.915038, 16.344535], [-0.017471, -0.00372, 4.099671], [0.0, 0.0, 12.253409], [0.003855, -0.011328, 20.439485], [2.902805, 2.91964, 4.082231], [2.9195, 2.9195, 12.253409], [2.978949, 2.940748, 20.410744], [2.939814, 5.762882, 2.051974], [2.969123, 5.788233, 10.211174], [2.949874, 5.772039, 18.414187], [0.10007, 2.811231, 2.20223], [0.086768, 2.830116, 10.211174], [-0.030177, 2.713725, 18.327769], [2.865399, 0.053549, 6.128619], [2.869877, 0.050767, 14.295643], [5.747805, 3.021233, 6.158772], [5.752232, 3.008884, 14.295643], [5.878991, 3.110881, 22.286894], [1.27993, 1.687921, 23.831963], [1.083986, 1.80364, 31.879731], [1.08462, 1.797739, 39.759091], [3.963882, 1.051951, 24.645189], [4.003486, 1.11586, 32.75551], [4.019242, 1.108009, 40.652167], [4.078497, 1.111029, 0.075984], [1.877836, 4.76267, 24.130205], [1.835514, 4.72314, 31.879731], [1.840794, 4.715144, 39.742615], [4.768784, 4.004992, 24.870458], [4.755014, 4.03536, 32.75551], [4.777044, 4.014268, 40.614262], [4.725506, 4.085418, 0.52471], [0.658382, 0.16229, 26.383937], [0.69258, 0.191685, 34.288229], [0.694336, 0.183765, 42.165892], [2.251021, 3.197171, 26.398344], [2.22692, 3.111185, 34.288229], [2.20914, 3.082453, 42.1302], [1.120134, 1.81525, 28.800438], [1.083986, 1.80364, 36.696726], [1.113843, 1.711629, 44.552685], [4.088169, 1.194561, 27.892749], [4.003486, 1.11586, 35.820947], [3.968942, 1.084263, 43.74809], [1.884006, 4.755249, 28.774085], [1.835514, 4.72314, 36.696726], [1.556394, 4.451534, 44.651544], [4.805879, 4.031956, 27.949323], [4.755014, 4.03536, 35.820947], [4.635458, 4.073658, 43.618538], [5.392295, 5.515267, 22.418661], [5.150753, 5.637351, 30.33621], [5.14642, 5.647315, 38.229444], [5.235837, 5.663545, 46.115785], [3.622985, 2.758717, 30.348936], [3.61208, 2.727815, 38.229444], [3.399912, 2.656956, 46.08327], [-0.021605, -0.025962, 24.370084], [0.0, 0.0, 32.317621], [0.02822, -0.015776, 40.201084], [2.943304, 2.973478, 24.375981], [2.9195, 2.9195, 32.317621], [2.923524, 2.926164, 40.192115], [3.0472, 2.968779, 0.083929], [-0.03282, 0.052251, 28.355723], [0.0, 0.0, 36.258836], [0.019762, -0.07083, 44.142803], [2.942587, 2.89519, 28.377938], [2.9195, 2.9195, 36.258836], [2.922139, 2.944545, 44.095915], [2.812035, 5.553619, 26.335346], [2.948356, 5.647101, 34.288229], [3.002379, 5.67055, 42.166376], [5.784024, 2.780299, 26.438805], [5.810144, 2.727601, 34.288229], [5.825332, 2.711, 42.16947], [2.790782, 0.432205, 22.668415], [2.876259, 0.175518, 30.341698], [2.890644, 0.191899, 38.229444], [3.058769, 0.469915, 46.201468], [0.026414, 3.130553, 30.342334], [0.028856, 3.111399, 38.229444], [0.350218, 3.084145, 46.094885]]}}, "run_times": ["r²SCAN relaxation of a strained layer in the DFT code, 4 runs (20 atoms): 48 to 102 s each on 16 vCPUs (Intel Xeon).", "r²SCAN bands and permittivity of a strained layer in the DFT code, 2 runs (20 atoms): 74 to 131 s each on 16 vCPUs (AMD EPYC, Intel Xeon).", "r²SCAN, HSE06, dielectric-dependent hybrid and spin–orbit levels of a strained layer in the DFT code, 2 runs (20 atoms): 315 to 418 s each on 16 vCPUs (Intel Xeon).", "r²SCAN relaxation of the superlattice (120 atoms): 761 s on 16 vCPUs (Intel Xeon)."]}